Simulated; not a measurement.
{"formula": "Ca2MgNi2", "space_group": "Immm", "property": "plasma frequency and Fermi velocity", "method": {"name": "r²SCAN", "program": "The DFT code and BoltzTraP2 26.3.1", "known_error": "In our tests on 28 metals, its plasma frequencies missed the measured ones by 13% in the median and were mostly too high, most of all in the magnets Fe and FeSn, at 1.7 and 2.6 times the measured."}, "notes": ["BoltzTraP2 interpolated the bands from 911 irreducible k-points. The sums over the Fermi surface are at 300 K, without spin–orbit coupling. The plasma frequency is Drude's, unscreened. All electrons are taken to have one mean free path λ, which isn't calculated. Correlations that make electrons heavier are left out."], "values": {"plasma_frequency_eV": 4.37, "rms_fermi_velocity_1e5_m_per_s": 5.63, "resistivity_times_mean_free_path_1e-16_ohm_m2": 15.2, "lowest_plasma_frequency_eV": 3.76, "highest_plasma_frequency_eV": 4.72, "resistivity_times_mean_free_path_along_best_axis_1e-16_ohm_m2": 12.9, "resistivity_times_mean_free_path_along_worst_axis_1e-16_ohm_m2": 20.9}, "structure": {"cell": {"a": 4.168, "b": 5.65, "c": 8.873}, "sites": [["Ca", "4i", 0, 0, 0.2982], ["Mg", "2b", 0, 0.5, 0.5], ["Ni", "4g", 0, 0.2927, 0]], "relaxed_in": "r²SCAN", "starting_structure": "a calculated one from the Open Quantum Materials Database"}, "ground_state": {"method": "r²SCAN", "program": "dft", "energy_above_hull_meV_per_atom": 39, "magnetic_order": "none"}, "notes_on_the_results": {"notes": ["The plasma frequency is 4.72 eV along b, 4.56 along a and 3.76 along c, with a root mean square of 4.37. On their own k-mesh, these sums have 0.48 states per eV and atom at the Fermi level.", "The resistivity times λ is 12.9 × 10⁻¹⁶ Ω m² along b, 13.8 along a and 20.9 along c, with a harmonic mean of 15.2."]}, "run_times": {"this_property": ["r²SCAN single point with band energies, 4 runs (5 atoms, 480 k-points): from 16 s (bands at 136 k-points) to 21 s (bands at 320 k-points) on 4 vCPUs (AMD EPYC), summing to 77 s.", "r²SCAN single point with band energies (5 atoms, 480 k-points, bands at 911 k-points): 16 s on 16 vCPUs (AMD EPYC).", "BoltzTraP2, band interpolation and Boltzmann transport, 3 runs (5 atoms, 4 bands): from 7 s (136 irreducible k-points) to 8 s (911 irreducible k-points) on 4 vCPUs (Intel Xeon), summing to 22 s.", "Together these used 11 vCPU-minutes."]}}